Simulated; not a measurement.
{"material": "amorphous HfO₂", "defect": "C in place of O", "method": "These results are calculated by density functional theory, in the hybrid HSE06 unless a key names another functional. The film is modelled by 6 periodic cells, with no surface, which were chosen from 12 for a low energy and a wide gap. First the learned potential PET-MAD-S 1.6 quenched them from the melt at about 70 K/ps, with springs to keep hot anions from pairing. r²SCAN then aged each by keeping whichever of over 100 local disturbances lowered it, and r²SCAN+rVV10 relaxed it to zero stress. Plain r²SCAN then relaxed its atoms once more. Each site is a random O atom of a cell. The film only relaxes about the defect, and isn't melted or annealed with it, so an impurity that was there during growth may be bonded otherwise. Our plane-wave PAW DFT code relaxed each charge at fixed volume and spin, first in r²SCAN (500 eV) from distorted starts and from the neighbouring charges' structures, and then in HSE06 (450 eV) from the best of those, at Γ. Spin–orbit coupling and zero-point motion are left out. Charged cells have Kumagai and Oba's correction, and vertical levels that of Gake et al., both in our own code, with the film's dielectric constants from perturbation theory in r²SCAN, at Γ in one to three of its cells.", "known_error": "In our tests, mostly on vacancies, H and main-group guests in oxides and nitrides, a site's thermodynamic level in HSE06 moved by 0.05 eV in VASP at the same structures (root mean square), by 0.2 in a cell four times as large, and by 0.2 with 60% more starts, which moved a mean of six sites by 0.1. Most hardly moved, and a few by 1 eV or more. Those starts moved HSE06's vertical levels by 0.4 eV, and formation energies in both HSE06 and r²SCAN by 0.2, apart from two sites in Si₃N₄. Where we compared them, HSE06's gaps of such cells lay from about 1.5 eV under measured ones (SiO₂ and AlN) to about 1 over (Nb₂O₅), so whether a level near an edge is in a real film's gap isn't settled.", "check_against_measurements": "In HSE06, eleven vertical levels in amorphous oxides were 0.9 eV from measured absorption, photoemission and detrapping energies (root mean square), which misses our bar of 0.6, though an absorption also has the attraction that these leave out. The error in a change was 1.2 eV, against 2.1 for predicting none. HSE06's thermodynamic levels in two silicate glasses failed against redox potentials in melts: under 80% of pairs were in order, and changes were worse than predicting none. A melt compensates each charge and these cells don't, and the errors follow the defect's charge, by about 1 eV for each unit.", "definitions": "A level is the Fermi level at which two relaxed charges are equal in energy, whatever barrier lies between them. A vertical level keeps the atoms of its first charge, and has no attraction between electron and hole. Each method's edges are its own highest filled and lowest empty levels of the same cell with nothing added. They can be tail states, and they and the film's own traps can lie on the miscoordinated atoms that a fast quench leaves. U is the level at which a charge gains an electron less that at which it loses one. It is given only at sites where every carrier is on or beside the defect, so its mean needn't be the difference of the mean levels. A carrier counts as spread if under about half of it lies in a sphere of 15 atoms' volume. So small a cell can't hold a shallow, hydrogen-like state. A state with no unpaired electron is spin-restricted. Each method has its own state of each charge, which is the lowest that it found, except that one with a spread carrier has to be 0.7 eV lower to count, and one with a carrier trapped elsewhere 0.5 eV. Charges that weren't tried can be lower, as the film itself can trap further carriers. A bond is any contact within 0.45 Å of the covalent radii's sum that no third atom bridges at over 80°. Formation energies have the Fermi level at the method's own valence edge, and exchange atoms with graphite and O₂ molecules. They leave out what the glass itself gained, where undoing the defect shows a gain. An atom's spin or share is that in its Voronoi cell.", "charges_tried": ["+2", "+1", "0", "−1", "−2"], "site": "3 of 6", "place_angstrom": [10.01, 2.09, 9.04], "bonds_of_the_O_that_was_there_in_r2scan": "Hf at 2.09, Hf at 2.10, Hf at 2.25, Hf at 2.29 Å", "the_host_cells_atoms_by_number_of_bonds_in_r2scan": {"Hf": {"5": 1, "6": 13, "7": 21, "8": 1}, "O": {"2": 1, "3": 49, "4": 21, "5": 1}}, "structure_before_relaxing_made_from_the_r2scan_host": {"lattice_angstrom": [[10.938, -0.028, -0.03], [-0.025, 11.198, -0.152], [-0.032, -0.155, 10.97]], "positions_angstrom": {"Hf1": [6.68, 6.66, 3.52], "Hf2": [5.98, 1.16, 1.39], "Hf3": [10.53, 9.28, 6.73], "Hf4": [8.79, 0.35, 9.76], "Hf5": [5.12, 8.15, 1.07], "Hf6": [5.06, 5.29, 9.14], "Hf7": [2.03, 9.23, 1.51], "Hf8": [10.78, 1.2, 7.3], "Hf9": [0.88, 11.02, 4.26], "Hf10": [2.1, 4.07, 8.31], "Hf11": [7.64, 8.37, 9.2], "Hf12": [6.44, 10.15, 6.79], "Hf13": [2.28, 2.23, 1.56], "Hf14": [10.41, 8.07, 0.11], "Hf15": [1.04, 5.84, 5.53], "Hf16": [5.57, 2.1, 8.78], "Hf17": [10.15, 6.3, 8.27], "Hf18": [4.31, 5.18, 5.21], "Hf19": [4.87, 4.41, 1.29], "Hf20": [6.79, 6.37, 6.71], "Hf21": [10.22, 4.42, 2.96], "Hf22": [9.7, 7.99, 3.35], "Hf23": [2.2, 5.89, 10.92], "Hf24": [1.15, -0.02, 10.28], "Hf25": [4.48, 10.11, 9.85], "Hf26": [7.17, 3.62, 3.73], "Hf27": [3.73, 8.35, 4.34], "Hf28": [1.99, 2.65, 5.27], "Hf29": [8.8, 1.16, 4.87], "Hf30": [8.14, 5.59, 0.51], "Hf31": [3.17, 10.43, 6.83], "Hf32": [6.45, 10.24, 3.34], "Hf33": [9.12, 10.87, 1.59], "Hf34": [5.0, 1.33, 5.14], "Hf35": [8.44, 3.49, 8.12], "Hf36": [10.64, 3.07, 10.77], "O37": [4.13, 3.11, 4.81], "O38": [10.12, 0.3, 3.44], "O39": [2.72, 10.81, 8.86], "O40": [5.93, 8.7, 10.24], "O41": [3.45, 8.84, 10.97], "O42": [2.77, 8.72, 6.07], "O43": [6.44, 3.84, 8.11], "O44": [6.55, 6.6, 8.76], "O45": [6.88, 2.2, 5.1], "O46": [9.47, 10.98, 6.2], "O47": [2.85, 4.48, 1.15], "O48": [9.28, 4.02, 1.08], "O49": [10.67, 6.25, 3.95], "O50": [9.57, 6.83, 1.56], "O51": [7.49, 10.39, 8.51], "O52": [5.23, 0.78, 10.31], "O53": [7.72, 0.53, 11.42], "O54": [2.3, 9.81, 3.5], "O55": [0.19, 7.32, 6.65], "O56": [2.79, 6.46, 4.64], "O57": [10.61, 10.83, 8.56], "O58": [3.47, 7.97, 2.3], "O59": [5.57, 10.28, 1.34], "O60": [8.95, 9.64, -0.3], "O61": [5.37, 0.91, 7.2], "O62": [8.14, 7.46, 4.57], "O63": [7.1, 8.33, 7.02], "O64": [10.7, 9.17, 4.68], "O65": [1.09, 4.36, 10.06], "O66": [9.1, 3.02, 3.86], "O67": [0.47, 6.8, 9.77], "O68": [8.19, 9.33, 2.62], "O69": [4.89, 10.07, 5.2], "O70": [5.29, 7.09, 5.11], "O71": [1.27, 7.32, 1.15], "O72": [0.41, 4.92, 7.39], "O73": [1.51, 1.97, 10.61], "O74": [8.54, 5.43, 7.22], "O75": [4.37, 6.29, 0.14], "O76": [7.69, 0.67, 2.88], "O77": [4.01, 3.38, 8.98], "O78": [9.32, 4.5, 9.63], "O79": [0.77, 4.07, 4.46], "O80": [5.13, 5.16, 3.13], "O81": [9.46, 8.28, 8.15], "O82": [4.26, 2.41, 1.27], "O83": [7.54, 1.86, 9.11], "O84": [6.68, 6.8, 1.4], "O85": [0.9, 9.48, -0.3], "O86": [7.26, 10.9, 5.1], "O87": [6.61, 5.03, 5.09], "O88": [9.15, 2.34, 6.62], "O89": [2.61, 4.49, 6.27], "O90": [5.66, 8.41, 3.12], "O91": [1.95, 1.58, 3.46], "O92": [3.05, 0.81, 5.67], "O93": [2.23, 11.33, 0.97], "O94": [5.2, 0.71, 3.31], "O95": [0.23, 1.56, 5.35], "O96": [3.02, 5.78, 8.99], "O97": [1.09, 10.68, 6.47], "O98": [4.92, 5.58, 7.08], "O99": [10.31, 0.84, 0.31], "O100": [0.56, 3.38, 1.78], "O101": [10.72, 9.29, 1.93], "O102": [6.3, 4.62, -0.23], "O103": [8.11, 5.24, 2.87], "O104": [4.79, 9.66, 7.92], "O105": [6.48, 3.09, 1.97], "O106": [8.74, 6.89, 10.13], "O107": [1.59, 2.31, 7.4], "C108": [10.01, 2.09, 9.04]}}, "gap_in_hse06_ev": 5.76, "gap_in_r2scan_ev": 4.62, "levels": [{"charges": "+2/+1", "above_valence_edge_in_hse06_ev": 3.0, "below_conduction_edge_in_hse06_ev": 2.75, "above_valence_edge_in_r2scan_ev": 2.13}, {"charges": "+1/0", "above_valence_edge_in_hse06_ev": 2.78, "below_conduction_edge_in_hse06_ev": 2.98, "above_valence_edge_in_r2scan_ev": 1.98}, {"charges": "0/−1", "above_valence_edge_in_hse06_ev": 3.51, "below_conduction_edge_in_hse06_ev": 2.25, "above_valence_edge_in_r2scan_ev": 2.5}, {"charges": "−1/−2", "above_valence_edge_in_hse06_ev": 2.86, "below_conduction_edge_in_hse06_ev": 2.9, "above_valence_edge_in_r2scan_ev": 2.13}, {"charges": "+2/0", "above_valence_edge_in_hse06_ev": 2.89, "below_conduction_edge_in_hse06_ev": 2.87, "above_valence_edge_in_r2scan_ev": 2.06}, {"charges": "0/−2", "above_valence_edge_in_hse06_ev": 3.18, "below_conduction_edge_in_hse06_ev": 2.58, "above_valence_edge_in_r2scan_ev": 2.31}], "vertical_levels": [{"from_charge": "+1", "to_charge": "+2", "above_valence_edge_in_hse06_ev": 1.01, "below_conduction_edge_in_hse06_ev": 4.74}, {"from_charge": "+1", "to_charge": "0", "above_valence_edge_in_hse06_ev": 4.01, "below_conduction_edge_in_hse06_ev": 1.75}, {"from_charge": "0", "to_charge": "+1", "above_valence_edge_in_hse06_ev": 1.67, "below_conduction_edge_in_hse06_ev": 4.08}, {"from_charge": "0", "to_charge": "−1", "above_valence_edge_in_hse06_ev": 5.94, "below_conduction_edge_in_hse06_ev": -0.19, "notes_on_hse06": ["Here it lies within the conduction band."]}, {"from_charge": "−1", "to_charge": "0", "above_valence_edge_in_hse06_ev": 1.36, "below_conduction_edge_in_hse06_ev": 4.4}, {"from_charge": "−1", "to_charge": "−2", "above_valence_edge_in_hse06_ev": 3.97, "below_conduction_edge_in_hse06_ev": 1.78}, {"from_charge": "−2", "to_charge": "−1", "above_valence_edge_in_hse06_ev": 1.86, "below_conduction_edge_in_hse06_ev": 3.9}], "u_by_charge_in_hse06_ev": {"+1": -0.23, "0": 0.73, "−1": -0.65}, "states_in_hse06": [{"charge": "+2", "unpaired_electrons": 0, "carriers": "on or beside the defect", "lowest_of_the_charges_tried_at_fermi_levels": "below 2.89 eV", "formation_energy_in_r2scan_ev": 4.19, "correction_included_in_hse06_ev": 0.22, "bonds_of_the_added_C": "O at 1.40, O at 1.52, Hf at 2.26 Å", "new_bonds_between_anions": ["O78–C108 at 1.40 Å", "O83–C108 at 1.52 Å"], "other_minima": [{"uncorrected_energy_over_this_in_hse06_ev": 0.07, "unpaired_electrons": 0}], "unpaired_electrons_tried_in_either_method": [0, 2], "starts": {"HSE06": 2, "r²SCAN": 14}, "largest_force_ev_per_angstrom": 0.027, "relaxed_positions_of_atoms_that_moved_over_0.15_angstrom": {"Hf3": [10.88, 9.27, 6.52], "Hf4": [8.68, 0.31, 9.91], "Hf5": [5.12, 7.98, 1.01], "Hf6": [4.89, 5.29, 9.04], "Hf7": [2.13, 9.14, 1.43], "Hf9": [0.92, 11.09, 3.51], "Hf10": [1.96, 4.06, 8.23], "Hf15": [1.0, 5.7, 5.44], "Hf16": [5.52, 2.3, 8.91], "Hf17": [10.25, 6.53, 8.11], "Hf21": [10.27, 4.26, 3.0], "Hf23": [2.04, 5.75, 10.9], "Hf25": [4.78, 10.18, 9.98], "Hf27": [3.57, 8.4, 4.45], "Hf28": [2.14, 2.5, 5.34], "Hf29": [8.66, 1.11, 4.85], "Hf30": [8.31, 5.69, 0.58], "Hf31": [3.01, 10.53, 7.19], "Hf34": [5.14, 1.34, 5.31], "Hf35": [8.29, 3.7, 7.71], "Hf36": [10.7, 2.75, 10.91], "O38": [10.02, 0.54, 3.39], "O39": [3.01, 10.99, 9.24], "O40": [6.1, 8.61, 10.34], "O41": [3.59, 8.93, 11.01], "O42": [2.35, 9.05, 6.05], "O43": [6.34, 3.86, 7.84], "O48": [9.85, 4.5, 0.96], "O49": [10.73, 6.15, 3.8], "O50": [9.35, 7.21, 1.51], "O51": [7.34, 10.39, 8.65], "O52": [5.37, 0.89, 10.41], "O55": [0.22, 7.29, 6.45], "O57": [10.47, 12.15, 8.99], "O61": [5.65, 0.92, 7.35], "O64": [10.82, 9.3, 4.53], "O65": [0.94, 4.21, 10.0], "O68": [8.27, 9.45, 2.82], "O69": [4.96, 9.84, 5.12], "O73": [1.64, 1.9, 10.67], "O74": [8.56, 5.66, 7.28], "O75": [4.22, 6.25, 0.11], "O77": [3.85, 3.31, 8.5], "O78": [8.17, 4.2, 9.89], "O79": [0.73, 3.85, 4.53], "O80": [5.2, 5.01, 3.22], "O81": [9.68, 8.51, 8.06], "O82": [4.29, 2.43, 1.46], "O83": [7.77, 2.04, 9.11], "O84": [6.47, 6.31, 1.28], "O85": [1.0, 9.47, -0.42], "O86": [7.13, 10.97, 5.16], "O88": [9.27, 2.36, 6.5], "O90": [5.95, 8.3, 2.85], "O91": [2.18, 1.57, 3.53], "O92": [3.3, 0.85, 6.1], "O93": [1.92, 11.3, 1.23], "O95": [0.76, 0.85, 5.43], "O96": [2.88, 5.72, 9.0], "O97": [1.0, 10.62, 7.72], "O98": [4.8, 5.73, 7.02], "O99": [10.31, 0.78, 0.46], "O100": [0.47, 2.98, 1.93], "O101": [10.81, 9.46, 1.94], "O102": [5.52, 4.02, -0.59], "O105": [6.58, 3.2, 1.83], "O106": [8.87, 6.86, 9.99], "O107": [1.43, 2.36, 7.33], "C108": [8.82, 2.98, 9.67]}}, {"charge": "+1", "unpaired_electrons": 1, "carriers": "on or beside the defect", "formation_energy_in_r2scan_ev": 6.33, "correction_included_in_hse06_ev": 0.07, "bonds_of_the_added_C": "O at 1.39, Hf at 2.18, Hf at 2.29, Hf at 2.54 Å", "new_bonds_between_anions": ["O78–C108 at 1.39 Å"], "atoms_with_most_spin": [{"atom": "C108", "spin": 0.58}, {"atom": "O78", "spin": 0.16, "from_the_added_atom_angstrom": 1.4, "bonds": "C at 1.39, Hf at 2.06, Hf at 2.21 Å"}], "unpaired_electrons_tried_in_either_method": [1, 3], "starts": {"HSE06": 1, "r²SCAN": 14}, "largest_force_ev_per_angstrom": 0.013, "relaxed_positions_of_atoms_that_moved_over_0.15_angstrom": {"Hf4": [8.7, 0.45, 9.69], "Hf6": [4.91, 5.27, 9.08], "Hf9": [0.92, 11.16, 3.56], "Hf16": [5.53, 2.25, 8.88], "Hf17": [10.2, 6.42, 8.12], "Hf30": [8.27, 5.83, 0.77], "Hf31": [3.06, 10.41, 6.95], "Hf35": [8.3, 3.44, 7.66], "Hf36": [10.73, 2.93, 10.94], "O38": [10.03, 0.5, 3.21], "O39": [2.79, 10.86, 9.04], "O41": [3.51, 8.99, 11.05], "O43": [6.36, 3.89, 7.86], "O48": [9.54, 4.34, 1.01], "O50": [9.43, 7.17, 1.56], "O55": [0.11, 7.34, 6.48], "O57": [10.49, 11.11, 8.72], "O61": [5.5, 0.9, 7.29], "O64": [10.75, 9.38, 4.59], "O66": [9.02, 3.0, 3.74], "O73": [1.64, 1.91, 10.7], "O77": [3.87, 3.36, 8.6], "O78": [9.51, 3.77, 9.3], "O80": [5.25, 5.03, 3.21], "O83": [7.55, 1.91, 8.89], "O84": [6.51, 6.55, 1.4], "O88": [9.27, 2.37, 6.29], "O91": [2.17, 1.63, 3.52], "O92": [3.18, 0.81, 5.87], "O93": [1.79, 11.33, 1.31], "O95": [0.44, 1.2, 5.27], "O97": [1.06, 10.59, 6.95], "O98": [4.81, 5.7, 7.07], "O100": [0.58, 3.23, 1.94], "O102": [5.73, 4.06, -0.56], "O105": [6.59, 3.18, 1.84], "O106": [8.8, 6.73, 10.06], "C108": [9.98, 2.51, 8.94]}}, {"charge": "0", "unpaired_electrons": 0, "carriers": "on or beside the defect", "lowest_of_the_charges_tried_at_fermi_levels": "above 2.89 eV and below 3.18 eV", "formation_energy_in_r2scan_ev": 8.31, "bonds_of_the_added_C": "O at 1.52, Hf at 2.13, Hf at 2.17, Hf at 2.37 Å", "new_bonds_between_anions": ["O78–C108 at 1.53 Å"], "other_minima": [{"uncorrected_energy_over_this_in_hse06_ev": 1.2, "unpaired_electrons": 2}], "unpaired_electrons_tried_in_either_method": [0, 2], "starts": {"HSE06": 2, "r²SCAN": 18}, "largest_force_ev_per_angstrom": 0.023, "relaxed_positions_of_atoms_that_moved_over_0.15_angstrom": {"Hf4": [8.78, 0.5, 9.72], "Hf30": [8.08, 5.67, 0.64], "Hf35": [8.24, 3.41, 7.83], "Hf36": [10.75, 2.95, 10.9], "O43": [6.27, 3.82, 8.05], "O48": [9.49, 4.28, 1.0], "O50": [9.43, 7.01, 1.55], "O57": [10.57, 11.0, 8.58], "O78": [9.52, 3.83, 9.32], "O83": [7.42, 1.86, 9.0], "O88": [9.11, 2.38, 6.4], "O100": [0.58, 3.21, 1.93], "O106": [8.76, 6.68, 10.06], "C108": [9.97, 2.41, 8.99]}}, {"charge": "−1", "unpaired_electrons": 1, "carriers": "on or beside the defect", "formation_energy_in_r2scan_ev": 10.81, "correction_included_in_hse06_ev": 0.09, "bonds_of_the_added_C": "Hf at 2.12, Hf at 2.13, Hf at 2.22, Hf at 2.36 Å", "atoms_with_most_spin": [{"atom": "C108", "spin": 0.65}], "unpaired_electrons_tried_in_either_method": [1], "starts": {"HSE06": 1, "r²SCAN": 14}, "largest_force_ev_per_angstrom": 0.029, "relaxed_positions_of_atoms_that_moved_over_0.15_angstrom": {"O99": [10.34, 0.65, 0.38]}}, {"charge": "−2", "unpaired_electrons": 0, "lowest_of_the_charges_tried_at_fermi_levels": "above 3.18 eV", "formation_energy_in_r2scan_ev": 12.94, "correction_included_in_hse06_ev": 0.35, "bonds_of_the_added_C": "Hf at 2.09, Hf at 2.09, Hf at 2.18, Hf at 2.24, Hf at 2.94 Å", "unpaired_electrons_tried_in_either_method": [0], "starts": {"HSE06": 1, "r²SCAN": 8}, "largest_force_ev_per_angstrom": 0.018, "relaxed_positions_of_atoms_that_moved_over_0.15_angstrom": {"Hf35": [8.52, 3.34, 8.22], "O57": [10.63, 10.63, 8.49], "O81": [9.35, 8.19, 8.06], "O99": [10.34, 0.63, 0.43]}}]}